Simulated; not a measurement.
{"formula": "Sc2RhPt", "space_group": "P4/mmm", "property": "Bader charges", "method": {"name": "r²SCAN, with Bader's analysis of the density", "program": "our DFT code", "known_error": "In our tests on over 100 crystals, our DFT code's and VASP's mean charges of an element differed by 0.01 e in the median, and by about 0.3 e at most, in perchlorates, where our DFT code's match a calculation with all the electrons."}, "notes": ["A Bader charge is not an oxidation state: in a salt it's usually smaller, and in an alloy it also counts how the atoms share the space.", "Our own script averages the atoms' charges, and gives any maximum of the density on a bond between two like atoms of a non-metal or metalloid to those atoms.", "Electrons between the atoms, as in an electride, count as an atom's unless the density has a maximum there.", "The values leave out spin–orbit coupling."], "caution": "The crystal's structure or ground state is in some doubt; see the notes after the results.", "structure": {"cell": {"a": 3.234, "c": 6.556}, "sites": [["Sc", "2g", 0, 0, 0.2464], ["Rh", "1c", 0.5, 0.5, 0], ["Pt", "1d", 0.5, 0.5, 0.5]], "relaxed_in": "r²SCAN", "starting_structure": "a calculated one from the Alexandria database"}, "values": {"mean_charges_e": {"Sc": 1.63, "Rh": -1.57, "Pt": -1.69}, "mean_basin_volumes_Å3": {"Sc": 10.1, "Rh": 23.4, "Pt": 25.0}}, "ground_state": {"method": "r²SCAN", "program": "our DFT code", "energy_above_hull_meV_per_atom": 15, "magnetic_order": "none"}, "notes_on_the_results": {"notes": ["The remaining notes are on the crystal's structure and ground state.", "Learned potentials relaxed some other structures of this formula and put them higher, and DFT didn't calculate them, so one may still be lower."]}, "run_times": {"this_property": ["Our DFT code, r²SCAN single point with Bader charges (4 atoms, 3,072 k-points): 19 s on 4 vCPUs (AMD EPYC)."]}}